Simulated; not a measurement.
{"fragment": "Ta(CH3)3Cl", "formula": "TaC3H9Cl", "face": "Al₃Ta(110)", "about": "Part of a network of reactions for the thermal atomic layer deposition of Al3Ta on itself. The slab was cut from the crystal at rev-vdW-DF2's lattice (a = 3.846, c = 8.550 Å), and is 8.1 Å thick, with its lowest 57% of atoms held and Al outermost. In rev-vdW-DF2 it had the lowest surface energy of 23 endings of 9 low-index faces that aren't polar, each in its smallest cell, at chemical potentials midway between those of the film's equilibria with its two neighbouring solids. In rev-vdW-DF2's tests of this slab with Cl, CO and an adatom, a finer k-mesh than the energies' moved an energy of adsorption by up to 0.01 eV (0.7%), a wider cell (where the site was the same) by 0.01 eV (0.6%), and more held layers by 0.04 eV (2.3%), where the percentages are of those energies' mean size.", "method": "Plane-wave PAW DFT. rev-vdW-DF2 made the structures and vibrations, from starts that learned potentials proposed, and r²SCAN+rVV10, optB88-vdW and RPBE are single points on those structures. optB88-vdW is close kin to rev-vdW-DF2, so their agreement shows little, and RPBE has no dispersion, so it binds large fragments too weakly. A star marks what is adsorbed. Each fragment is alone in its cell on a clean face, where a film that grows is crowded and rough. Energies are electronic, with no zero-point energy unless they say so. The slab is Al66Ta18, with its lowest 48 atoms held, in a cell of 1.40 nm² by 25 Å, with a dipole correction. Its k-mesh is 2×2 shifted for structures and 3×3 for energies, which are extrapolated from a Gaussian smearing of 0.2 eV. Each energy had a search for lower electronic states. rev-vdW-DF2's also tested for a magnet, and the other methods have spin only where it found one. Free molecules and solids were relaxed in rev-vdW-DF2 too, in cells and meshes of their own, and each method has one cutoff for them and the slab. Atoms count as bonded within 1.22 times the sum of their covalent radii plus 0.1 Å, and hollows of different stacking aren't told apart. Wavenumbers are with the slab held still, so by the reduced mass the stretch of a bond to one of its atoms is too low, by up to about half where that atom is much the lighter.", "search": "The learned potential PET-MAD relaxed 112 starts, which were made by docking it at random sites. It then tried 96 changes to the lowest. Another learned potential relaxed 144 more starts. DFT relaxed 2 of the proposed structures.", "known_errors": ["Against 9 binding energies of H, O and small molecules on Ru, Rh and Ir, derived from measurements, the mean absolute error was 0.33 eV (29% of the mean size) in rev-vdW-DF2, 0.49 (43%) in r²SCAN+rVV10, 0.33 (29%) in optB88-vdW and 0.29 (25%) in RPBE. In rev-vdW-DF2, all of them were too strong. RPBE's error is mostly that of NH₃ and two alkanes, which it binds too weakly or not at all. In rev-vdW-DF2, 7 differences between them of over 0.2 eV (0.61 on average) were 25% off, and 100% had the right sign. So rev-vdW-DF2 missed our pass mark (0.2 eV and 25%, with differences under 50% off and 85% right in sign). Trends between faces are barely tested. No measured case had a halogen, a precursor or a large ligand, or was on Mo or a compound.", "In all 26 whole reactions that were checked against tabulated enthalpies (of metal halides, carbonyls and RuO₄), all four methods put the way from the gaseous precursor to the film too far uphill, by a mean 1.6 to 1.9 eV a molecule (47% to 57% of the mean size). Their spread doesn't show this error, and how it's shared among the steps is unknown.", "A random 75 early fragments were searched again, about three times as hard and from another seed. In rev-vdW-DF2 that found a state over 0.1 eV lower (3% of a mean formation energy) in 6 of them, by at most 0.8 eV. The larger ones among them had had about 50 to 65 starts on PET-MAD, where later ones have 112."], "first_starts_that_became_something_else_on_PET-MAD": {"Ta(CH3)3* + Cl*": 4, "Ta(CH3)2Cl* + CH3*": 1}, "formation_energy_eV": {"reaction": "Ta(solid) + 3 CH4(g) + HCl(g) → Ta(CH3)3Cl* + 2 H2(g)", "rev-vdW-DF2": 0.12, "r²SCAN+rVV10": 0.03, "optB88-vdW": 0.0, "RPBE": 1.55, "range": "1.55 eV, 365% of their mean size (0.12 eV without RPBE)", "signs": "too near zero to tell"}, "in_rev-vdW-DF2": {"bonded": "Ta to 4 Al and 1 Ta; C to 1 Al (×3); Cl to 1 Al", "bonds_to_the_slab_Å": {"Ta1–Ta(s)": [2.66], "Ta1–Al(s)": [2.77, 2.79, 2.85, 3.0], "C2–Al(s)": [2.33], "C6–Al(s)": [2.18], "C10–Al(s)": [2.19], "Cl14–Al(s)": [2.46]}, "own_bonds_Å": {"Ta1–C2": 2.31, "Ta1–C6": 2.38, "Ta1–C10": 2.4, "Ta1–Cl14": 2.52}, "bader_charge_e": -1.83, "bader_charges_e": {"Ta1": 0.9, "C2": -0.63, "C6": -0.7, "C10": -0.7, "Cl14": -0.75}, "work_function_eV": {"clean": 4.01, "with_it": 3.75}, "d_band_centre_of_the_bonded_atoms_when_clean_eV": 0.47, "largest_move_of_a_slab_atom_Å": 0.16, "wavenumbers_cm-1": "58 73 87 114 130 148 179 209 223 245 255 263 280 284 332 374 376 404 506 535 558 663 678 690 1197 1210 1221 1342 1351 1367 1381 1392 1408 2826 2839 2845 2892 2905 2910 2967 2977 2982", "poses_and_their_eV_above_it_on_the_structures_mesh": [["Ta to 4 Al and 1 Ta; C to 1 Al (×3); Cl to 1 Al", 0.0], ["Ta to 5 Al and 1 Ta; C to 1 Al (×2)", 0.41]], "structure_Å": "Ta1 0.00 0.00 1.41; C2 1.72 1.27 2.27; H3 1.91 2.36 2.32; H4 1.23 1.07 3.25; H5 2.71 0.77 2.31; C6 -1.53 1.60 2.29; H7 -1.55 2.71 2.38; H8 -0.90 1.31 3.16; H9 -2.54 1.22 2.51; C10 1.46 -1.69 2.28; H11 1.38 -2.79 2.41; H12 0.85 -1.34 3.14; H13 2.50 -1.40 2.48; Cl14 -1.78 -1.49 2.38; Ta(s) -0.06 -0.10 -1.25; Al(s) -1.42 2.05 0.15; Al(s) 1.31 -2.20 0.16; Al(s) 1.34 2.06 0.11; Al(s) -1.46 -2.25 0.07"}, "run_times": ["a search for a fragment's poses with the learned potential PET-MAD (98 atoms): 1,256 s on 16 vCPUs (Intel Xeon).", "relaxations with a learned potential, and not DFT (98 atoms): 22 s on one shared H100.", "rev-vdW-DF2 relaxation of a slab, 3 runs (84 to 98 atoms): 35 to 202 s each on 16 vCPUs (AMD EPYC, Intel Xeon).", "rev-vdW-DF2 single point on a slab, with a search for lower electronic states, 3 runs (84 to 98 atoms): 18 to 328 s each on 16 vCPUs (AMD EPYC, Intel Xeon).", "r²SCAN+rVV10 single point on a slab, with a search for lower electronic states, 2 runs (84 to 98 atoms): 123 to 126 s each on 16 vCPUs (AMD EPYC).", "optB88-vdW single point on a slab, with a search for lower electronic states, 2 runs (84 to 98 atoms): 29 to 58 s each on 16 vCPUs (AMD EPYC).", "RPBE single point on a slab, with a search for lower electronic states, 2 runs (84 to 98 atoms): 28 to 56 s each on 16 vCPUs (AMD EPYC, Intel Xeon).", "rev-vdW-DF2 force constants of an adsorbate by finite differences in the DFT code, 3 runs (98 atoms): 456 to 625 s each on 16 vCPUs (AMD EPYC, Intel Xeon)."]}